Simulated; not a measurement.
{"defect": "Ru in place of Al", "place": "2.0 Å from the electrode's outer plane at interface 1", "stack": "amorphous Al₂O₃ between Ru(0001) electrodes", "series": ["Ru in place of the oxide's cation, in a stack of amorphous Al₂O₃ between Ru(0001) electrodes, by its depth", "Impurities in place of the oxide's cation at interface 1, in a stack of amorphous Al₂O₃ between Ru(0001) electrodes, by the element", "Ru in place of the oxide's cation at the interface, for amorphous Al₂O₃ between electrodes, by the electrode"], "model": "The clean cell has 215 atoms and an area of 95 Å², with sides of 9.8 and 9.8 Å. It repeats the electrode and the oxide with no vacuum, so it's a shorted capacitor with two interfaces, whose outer planes of metal are 18.9 Å apart. The electrode is 5 atomic planes of hcp Ru(0001). It has r²SCAN's lattice. The oxide has its exact formula, with no further oxygen for the electrode. So thin a glass lies partly in layers along the electrodes. The learned potential PET-MAD melted the oxide and cooled it over 19 ps to its bulk's density, with springs that kept the electrode whole and the layers from mixing. r²SCAN took the lowest of 3 such stacks, tried 14 local disturbances on it (none of the last round lowered it by over 0.06 eV), and relaxed its atoms and period. It is one model, and a real interface has many structures. A barrier comes from a straight line through the oxide's inner potentials, extended towards the metal, though in a glass they can bend. ", "method": "Plane-wave PAW DFT, with waves that fade out about a cutoff of 510 eV and end at 561, a shifted 2×2×1 k-mesh and 0.2 eV of Gaussian smearing, extrapolated to none. The meta-GGA r²SCAN relaxed all the atoms. The screened hybrid HSE06, the meta-GGA LAK and the GGA PBEsol are single points on its structures. Each functional's last run had a search for lower electronic states, and a free spin unless a note says otherwise. A hybrid gives the oxide the widest gap of these, and is the least suited to the metal. The learned potential PET-MAD relaxed 11 starts at this site. r²SCAN relaxed 3 of the resulting forms. Before r²SCAN's lowest form was chosen, another learned potential relaxed 64 distortions of the best so far, and r²SCAN relaxed 3 of the new forms that it gave. The lattice is the clean stack's. Every formation energy includes r²SCAN's step to a 4×4×1 mesh, which is +0.01 eV. The oxide's band edges are its bulk's in the same functional, lined up by the potential at its inner atoms. A glass's lie in the tails of its bands. The cell is neutral, so any charge on the defect comes from the electrodes, whose Fermi level sets it. Every value is for this cell's 10.5 × 10¹³ defects per cm², with no correction to a lone defect. Inside the oxide that density favours smaller charges, lowers a positive defect's levels and raises a negative one's. No value has vibrations or temperature.", "known_errors": "Against 10 measured barriers for electrons, in stacks with stoichiometric interfaces, HSE06 was 1.34 eV off on average (42% of their size), mostly too low. That failed our check, as it did no better between like cases than predicting no change. Against 8 measured barriers for electrons, in stacks with oxidised interfaces, HSE06 was 0.80 eV off on average (25% of their size), mostly too low. That failed our check, as it did no better between like cases than predicting no change. A defect's shift of the barrier had the measured sign in 9 of 9 cases in HSE06, as a median over sites, though 7 of those medians were under 0.1 eV. No formation energy or size of a shift was checked. Where this model's barriers differ from a real gate's, a defect inside the oxide can take another charge there, and its energy differs by about its charge times that. In r²SCAN, doubling the cell's area (at one k-point) lowered the formation energies of charged defects inside the oxide by 0.07 to 0.21 eV in HfO₂ (four cases, averaging 3.5% of their mean size) and by 0.4 to 0.5 eV in SiO₂ (three, 23%). It moved two in amorphous Al₂O₃ by −0.1 and +0.7 eV, the second of which had rebuilt the small cell's glass, and two at an interface by up to 0.06 eV. A harder search, from other random starts, agreed within 0.02 eV in 22 of 23 sampled cases, and lowered one O vacancy in a glass by 1.4 eV (23%). Both used only PET-MAD. Further starts from another learned potential lowered 5 of 50 cases by over 0.1 eV, by a median of 0.4 eV (19%) and up to 4.8, and the method says whether this case had those. No search annealed, so a lower form can still be missed, above all in a glass.", "notes": ["With a free spin HSE06 makes a false magnet of this electrode (0.30 μB on its average atom), which its values here include.", "In HSE06 and LAK the spins of far atoms differ from the clean stack's, which adds noise to that energy."], "conventions": "A formation energy exchanges atoms with hcp Ru and fcc Al. A solid element has its r²SCAN structure and no spin, and a hybrid's energy for a metal is a doubtful zero. Edges and peaks count from the Fermi level, and the near atoms' places from the defect, with z rising through the oxide from interface 1 to 2. The barrier runs from the Fermi level to the oxide's conduction edge. The bands' shift fades towards a far electrode because the two are shorted. The barrier's shift follows that of the bands back to the nearer interface, and a positive one raises the electrode's effective work function. A peak is one in the density of Kohn–Sham states on the oxide's atoms near the defect, between −5 and +2.8 eV, and isn't a charge transition level. An orbital of both spins that lay wholly on those atoms would count as two states.", "the_site_in_the_clean_stack_in_r²SCAN": [{"atom": "Al153", "bonds_angstrom": ["O 1.76", "O 1.85", "O 1.89", "Ru 2.59", "Ru 2.91"], "bader_charge": 2.27}], "formation_energy_eV": {"HSE06": 4.63, "LAK": 4.06, "r²SCAN": 4.63, "PBEsol": 4.66}, "shift_of_that_barrier_eV": {"HSE06": 0.43, "LAK": 0.47, "r²SCAN": 0.45, "PBEsol": 0.39}, "agreement_of_the_functionals": {"formation_energy": "the same sign in all, with a spread of 0.60 eV, or 13% of its mean size", "shift_of_the_barrier": "the same sign in all, with a spread of 0.08 eV, or 18% of its mean size"}, "relaxed_structure": {"r²SCAN": {"bonds_angstrom": {"Ru216": {"O149": 2.02, "O166": 2.19, "O106": 2.22, "Ru74": 2.36, "Ru73": 2.52, "Ru70": 2.86, "Ru62": 3.17}}, "largest_move_of_a_host_atom_angstrom": {"within 5 Å": 0.16, "beyond": 0.12}, "near_atoms_angstrom": {"Ru216": [0.0, 0.0, 0.0], "O149": [-0.76, 1.56, 1.03], "O166": [1.18, -0.52, 1.78], "O106": [-1.46, -1.15, 1.21], "Ru74": [-0.48, -1.14, -2.01], "Ru73": [0.33, 1.5, -2.01], "Ru70": [2.07, -0.42, -1.93], "Al211": [-0.81, -2.76, 0.95], "Ru62": [-2.38, 0.86, -1.91], "O128": [1.01, -3.09, 0.67], "Al209": [0.25, 2.95, 1.59], "Al79": [1.97, 1.8], "Al126": [0.77, 0.3, 3.3], "Al136": [-2.26, -0.41, 2.57], "Al160": [-2.38, 2.41, 1.29], "O97": [1.02, 1.98, 2.9], "O132": [-2.8, 2.4, -0.48]}}}, "other_minima_without_the_electronic_search": {"r²SCAN": [{"eV_higher": 0.19, "bonded_to": "three Ru and two O"}, {"eV_higher": 0.26, "bonded_to": "four Ru and three O"}, {"eV_higher": 0.45, "bonded_to": "four Ru and three O"}, {"eV_higher": 0.84, "bonded_to": "four Ru and three O"}]}, "electrons": {"HSE06": {"oxide_edges_nearest_the_defect_in_the_clean_stack_eV": {"valence": -3.0}, "those_edges_as_the_layer_of_defects_shifts_them_eV": {"valence": -2.69, "conduction": 2.75}, "peaks_that_it_adds_in_that_gap": [{"eV": 1.6, "state": "empty", "states_on_the_near_atoms": 1.2, "mostly_on": ["Ru216"]}], "bader_electrons_gained_by_the_electrode": -0.78, "bader_charges": {"Ru216": 0.78, "O149": -1.49, "O166": -1.59, "O106": -1.61, "Ru74": -0.09, "Ru73": 0.01, "Ru70": -0.03}, "their_changes_from_the_clean_stack": {"O149": 0.23, "O166": 0.14, "O106": 0.14, "Ru74": 0.49, "Ru73": 0.05, "Ru70": 0.04}, "spin_on_the_near_atoms_muB": 2.03, "shift_of_the_oxide's_bands_eV_by_distance_from_that_interface": {"5 Å": 0.31, "8 Å": 0.25, "10 Å": 0.2, "13 Å": 0.14, "15 Å": 0.06}}, "LAK": {"those_edges_as_the_layer_of_defects_shifts_them_eV": {"valence": -2.08, "conduction": 2.4}, "peaks_that_it_adds_in_that_gap": [{"eV": 1.29, "state": "empty", "states_on_the_near_atoms": 1.3, "mostly_on": ["Ru216"]}], "bader_electrons_gained_by_the_electrode": -0.81, "bader_charges": {"Ru216": 0.76, "O149": -1.5, "O166": -1.61, "O106": -1.62, "Ru74": -0.07, "Ru73": 0.02, "Ru70": -0.04}, "their_changes_from_the_clean_stack": {"O149": 0.22, "O166": 0.14, "O106": 0.14, "Ru74": 0.54, "Ru73": 0.07, "Ru70": 0.03}, "spin_on_the_near_atoms_muB": 1.9, "shift_of_the_oxide's_bands_eV_by_distance_from_that_interface": {"5 Å": 0.34, "8 Å": 0.28, "10 Å": 0.22, "13 Å": 0.16, "15 Å": 0.07}}, "r²SCAN": {"those_edges_as_the_layer_of_defects_shifts_them_eV": {"conduction": 2.39}, "peaks_that_it_adds_in_that_gap": [{"eV": -1.0, "state": "filled", "states_on_the_near_atoms": 1.6, "mostly_on": ["Ru216"]}, {"eV": 1.19, "state": "empty", "states_on_the_near_atoms": 1.3, "mostly_on": ["Ru216"]}], "bader_electrons_gained_by_the_electrode": -0.79, "bader_charges": {"Ru216": 0.73, "O149": -1.48, "O166": -1.59, "O106": -1.6, "Ru74": -0.07, "Ru73": 0.02, "Ru70": -0.05}, "their_changes_from_the_clean_stack": {"O149": 0.23, "O166": 0.15, "O106": 0.15, "Ru74": 0.51, "Ru73": 0.07, "Ru70": 0.03}, "spin_on_the_near_atoms_muB": 1.47, "shift_of_the_oxide's_bands_eV_by_distance_from_that_interface": {"5 Å": 0.32, "8 Å": 0.27, "10 Å": 0.21, "13 Å": 0.15, "15 Å": 0.07}}, "PBEsol": {"those_edges_as_the_layer_of_defects_shifts_them_eV": {"valence": -1.7, "conduction": 1.91}, "peaks_that_it_adds_in_that_gap": [{"eV": -0.49, "state": "filled", "states_on_the_near_atoms": 1.7, "mostly_on": ["Ru216", "O149"]}, {"eV": 1.1, "state": "empty", "states_on_the_near_atoms": 1.2, "mostly_on": ["Ru216"]}], "bader_electrons_gained_by_the_electrode": -0.74, "bader_charges": {"Ru216": 0.64, "O149": -1.43, "O166": -1.54, "O106": -1.55, "Ru74": -0.06, "Ru73": 0.02, "Ru70": -0.05}, "their_changes_from_the_clean_stack": {"O149": 0.25, "O166": 0.17, "O106": 0.17, "Ru74": 0.46, "Ru73": 0.07, "Ru70": 0.03}, "spin_on_the_near_atoms_muB": 0.0, "shift_of_the_oxide's_bands_eV_by_distance_from_that_interface": {"5 Å": 0.29, "8 Å": 0.24, "10 Å": 0.19, "13 Å": 0.13, "15 Å": 0.06}}}, "run_times": ["search of the defect's forms with the learned potential PET-MAD (215 atoms): 211 s on 16 vCPUs (Intel Xeon).", "relaxation with r²SCAN, 8 runs (215 atoms): 51 to 537 s each on 16 vCPUs (AMD EPYC, AMD EPYC 9R45, Intel Xeon, Intel Xeon 6975P-C).", "single point with r²SCAN, 3 runs (215 atoms): 232 to 1,117 s each on 16 vCPUs (AMD EPYC, Intel Xeon).", "relaxations with a learned potential, and not DFT (215 atoms): 9 s on one shared H100.", "single point with r²SCAN, 2 runs (215 atoms): 24 to 26 s each on one H100.", "single point with HSE06 (215 atoms): 897 s on one H200.", "single point with HSE06 (215 atoms): 795 s on one H100.", "single point with LAK (215 atoms): 1,353 s on 16 vCPUs (AMD EPYC).", "single point with LAK (215 atoms): 62 s on one H100.", "single point with PBEsol (215 atoms): 260 s on 16 vCPUs (AMD EPYC).", "single point with PBEsol (215 atoms): 21 s on one H100."]}